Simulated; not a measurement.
{"formula": "C15H8ClN2O3Re", "space_group": "C2/m", "property": "electric field gradients and quadrupole couplings", "method": {"name": "r²SCAN+rVV10", "program": "dft", "known_error": "In our tests on 74 crystals, 83 quadrupole couplings of various elements lay typically 10% from the measured ones, and within 25% four times in five, though small ones can be far off."}, "notes": ["The gradients are for atoms at rest. Vzz is the tensor's principal value of largest size. A coupling is the size of eQVzz/h, for the isotope's tabulated quadrupole moment Q (Stone, IAEA, INDC(NDS)-0833, 2021). A site's number counts its element's sites in the structure's order. The gradients are calculated with harder PAW data than usual, which can change the gradients at elements other than Re by about a tenth.", "Spin–orbit coupling is left out, which can move the gradients at and beside Re. In our tests it moved some heavy elements' by next to nothing, and Bi's in Bi₂Se₃ by over half.", "Our tests had no ²H, and no ¹⁴N in a molecule. Where water or a CH₃, NH₃ or NH₄ group turns, a measured coupling is an average, and can be far smaller.", "The remaining notes are on the crystal's structure and ground state.", "In a crystal of molecules, the gap in r²SCAN+rVV10 was typically 35 to 45% narrower than by G₀W₀ in our tests."], "caution": "Some of these results are doubtful; see the notes after them.", "values": {"sites": {"N": {"Vzz_1e21_V_per_m2": -5.23, "asymmetry": 0.03, "isotope": "14N", "quadrupole_coupling_size_MHz": 2.59, "highest_NQR_line_MHz": 1.96}, "H1": {"Vzz_1e21_V_per_m2": 2.71, "asymmetry": 0.06, "isotope": "2H", "quadrupole_coupling_size_MHz": 0.187, "highest_NQR_line_MHz": 0.143}, "H2": {"Vzz_1e21_V_per_m2": 2.71, "asymmetry": 0.04, "isotope": "2H", "quadrupole_coupling_size_MHz": 0.187, "highest_NQR_line_MHz": 0.142}, "H3": {"Vzz_1e21_V_per_m2": 2.78, "asymmetry": 0.05, "isotope": "2H", "quadrupole_coupling_size_MHz": 0.192, "highest_NQR_line_MHz": 0.146}, "H4": {"Vzz_1e21_V_per_m2": 2.64, "asymmetry": 0.07, "isotope": "2H", "quadrupole_coupling_size_MHz": 0.182, "highest_NQR_line_MHz": 0.14}, "Re": {"Vzz_1e21_V_per_m2": 11.0, "asymmetry": 0.18, "Vzz_axis": "towards a neighbouring C", "isotope": "187Re", "quadrupole_coupling_size_MHz": 515, "highest_NQR_line_MHz": 154}, "C1": {"Vzz_1e21_V_per_m2": -6.97, "asymmetry": 0.02}, "C2": {"Vzz_1e21_V_per_m2": 3.72, "asymmetry": 0.37}, "C3": {"Vzz_1e21_V_per_m2": 3.58, "asymmetry": 0.16}, "C4": {"Vzz_1e21_V_per_m2": 4.6, "asymmetry": 0.14}, "C5": {"Vzz_1e21_V_per_m2": -7.34, "asymmetry": 0.03}, "C6": {"Vzz_1e21_V_per_m2": 3.72, "asymmetry": 0.13}, "C7": {"Vzz_1e21_V_per_m2": -2.62, "asymmetry": 0.97}, "C8": {"Vzz_1e21_V_per_m2": 3.81, "asymmetry": 0.7}, "O1": {"Vzz_1e21_V_per_m2": 0.93, "asymmetry": 0.69, "isotope": "17O", "quadrupole_coupling_size_MHz": 0.576, "highest_NQR_line_MHz": 0.16}, "O2": {"Vzz_1e21_V_per_m2": -0.62, "asymmetry": 0.37, "isotope": "17O", "quadrupole_coupling_size_MHz": 0.384, "highest_NQR_line_MHz": 0.112}, "Cl": {"Vzz_1e21_V_per_m2": 13.2, "asymmetry": 0.07, "isotope": "35Cl", "quadrupole_coupling_size_MHz": 26.1, "highest_NQR_line_MHz": 13.0}}}, "structure": {"cell": {"a": 15.316, "b": 11.669, "c": 7.852, "beta": 105.77}, "sites": [["N", "8j", 0.2264, 0.1145, 0.2041], ["H", "8j", 0.0111, 0.1053, 0.2997], ["H", "8j", 0.0502, 0.29, 0.8543], ["H", "8j", 0.1611, 0.3861, 0.1091], ["H", "8j", 0.2275, 0.2307, 0.6765], ["Re", "4i", 0.3207, 0, 0.3825], ["C", "4i", 0.4038, 0, 0.2427], ["C", "8j", 0.0377, 0.0583, 0.8023], ["C", "8j", 0.1005, 0.121, 0.9379], ["C", "8j", 0.0997, 0.2412, 0.9517], ["C", "8j", 0.1095, 0.3816, 0.476], ["C", "8j", 0.1607, 0.2941, 0.091], ["C", "8j", 0.1649, 0.0609, 0.0699], ["C", "8j", 0.2236, 0.2283, 0.2143], ["O", "4i", 0.4561, 0, 0.1596], ["O", "8j", 0.0692, 0.3054, 0.3981], ["Cl", "4i", 0.205, 0, 0.5527]], "relaxed_in": "r²SCAN+rVV10", "starting_structure": "a measured one from the Crystallography Open Database"}, "ground_state": {"method": "r²SCAN+rVV10", "program": "dft", "energy_above_hull_meV_per_atom": 207, "magnetic_order": "none"}, "notes_on_the_results": {"notes": ["By Löwdin's projections, Re's d orbitals hold 5.81 electrons, and dxy + dx²−y² − (dxz + dyz)/2 − dz² is +0.01, with z along the axis of Vzz. These counts move charge from anions to cations, so they compare only between sites with like neighbours, and to about 0.03 electron. A positive imbalance makes Vzz more positive, but uneven p orbitals, which aren't counted, often outweigh it.", "Where the asymmetry is near 1, Vzz's sign and axis say little.", "The remaining notes are on the crystal's structure and ground state.", "Its volume ends 6% smaller than in the measured structure from which it began. The calculation leaves out thermal and zero-point expansion."]}, "run_times": {"this_property": ["r²SCAN+rVV10 single point with electric field gradients (60 atoms, 60 k-points, 800 eV cutoff): 1.8 min on 16 vCPUs (Intel Xeon).", "r²SCAN+rVV10 single point (60 atoms, 60 k-points): 47 s on 16 vCPUs (Intel Xeon).", "Together these used 41 vCPU-minutes."]}}